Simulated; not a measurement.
{"formula": "In7AlP8", "space_group": "F-43m", "property": "barrier to an ion's migration", "of": {"ion": "Al", "charge": 3, "mechanism": "vacancy", "path": "the easiest"}, "method": {"name": "HSE06 in a supercell, on paths from nudged elastic bands in the learned potential PET-OMat", "program": "The DFT code, with UPET 0.3.1 and ASE 3.30 for the paths", "known_error": "In our tests on 21 barriers of charged defects in insulators, nearly all of them vacancies, HSE06 missed the measured one by 0.16 eV on average and was too low in 17, where r²SCAN missed by 0.13 eV; none of those had a charge of over 2, for which supercells err more; the highest of those barriers is about 2.7 eV."}, "notes": ["The barrier is the least energy, above the lowest form of one isolated vacancy, at which the hops that were found join into an endless path. The energy to make the vacancy, its binding to other defects, and zero-point motion are left out.", "The potential's own values and the size corrections come from structures that the learned potential PET-OMat relaxed and DFT didn't. The potential was trained on PBE, and has no notion of charge.", "Each energy has its own size correction, for the strain between the defect and its periodic copies, which the potential finds in a cell of 256 atoms. By a sum over point charges, the charge's interaction with its copies makes the barrier too high by about 3.5 eV divided by the static permittivity, which wasn't calculated.", "HSE06 samples the supercell's whole zone with one special k-point.", "Within one search, any second potential only recalculates the energies, with no atom moved, and its figures aren't given here.", "The search follows a limited number of forms and hops, and can miss a lower path.", "Fixed settings of the search for hops, unless a run says otherwise: BFGS relaxes the defect's forms to 0.015 eV/Å or for 150 steps, whichever comes first. A band starts with 5 to 9 images between its ends, and has springs of 1 eV/Å² and the improved tangent. FIRE moves it to 0.3 eV/Å or for 25 steps, and then, with its top image climbing and looser limits for the others, to 0.04 eV/Å or for 80 steps. A band that passes a resting place is split there. A top image that hasn't settled is then moved on its own, by BFGS. A hop is given up if its ends relax to other places, if over 0.12 eV/Å is left on its top image, or if an atom jumps over 2.2 Å between images. In a larger cell BFGS relaxes each form and saddle to 0.01 eV/Å or for 110 steps, with a saddle kept from moving along its band. Any band still running 120 minutes into the search is stopped, and so is any relaxation at 180 minutes.", "Fixed settings of DFT's correction of a hop: it takes up to 10 quasi-Newton steps, which start from the potential's force constants and move no atom over 0.2 Å. They end once the next is predicted to change the energy by under 0.02 eV, or 0.06 after the last that is allowed, and that change is added. A saddle whose first forces reach 0.15 eV/Å (rms) is also tested by a step off it, if any step is left. HSE06 takes its own such steps after the semilocal functional's, from that one's geometry and force constants wherever it has settled the cell.", "The remaining notes are on the crystal's structure and ground state.", "The gap in r²SCAN+rVV10 is typically 20 to 30% too narrow, by our tests."], "caution": "Some of these results are doubtful; see the notes after them.", "structure": {"cell": {"a": 11.663}, "sites": [["In", "4a", 0, 0, 0], ["In", "24g", 0.0006, 0.25, 0.25], ["Al", "4b", 0.5, 0.5, 0.5], ["P", "16e", 0.3806, 0.3806, 0.3806], ["P", "16e", 0.875, 0.875, 0.875]], "relaxed_in": "r²SCAN+rVV10", "starting_structure": "an ordered model of a disordered alloy, made by putting other elements into a structure from the Materials Project or the Crystallography Open Database and relaxing it with the learned potential PET-OMat"}, "values": {"barrier_by_its_own_sites_alone_eV": 4.85, "path_crosses_the_crystal": "in all three directions", "hops_calculated_in_DFT": [{"between": "two Al sites", "length_Å": 8.25, "direction": "along ⟨110⟩", "saddle_above_the_lowest_form_eV": 4.85}], "neighbours_of_the_moving_ion": {"at_the_limiting_saddle": "3 P at 2.33 to 2.38 Å and 3 In at 2.89 to 3.38 Å", "nearest_other_atom_there": "P at 3.59 Å", "nearest_P_there_had_they_not_moved": "2.32 to 2.47 Å", "nearest_P_when_it_is_on_its_lattice_site": "4 at 2.41 Å"}, "size_correction_in_the_barrier_eV": -0.11, "by_the_learned_potential_alone": {"barrier_by_its_own_sites_alone_eV": 4.16, "energies_along_the_limiting_hop_without_size_correction_eV": [0.0, 0.45, 2.45, 3.84, 4.27, 3.73, 4.27, 3.77, 2.24, 0.46, 0.0], "limiting_hop_bows_by_Å": 0.8}}, "ground_state": {"method": "r²SCAN+rVV10", "program": "dft", "energy_above_hull_meV_per_atom": 9, "magnetic_order": "none"}, "notes_on_the_results": {"notes": ["Only hops between Al's own sites were tried, and the limiting one is 8.25 Å long, while In has like sites 4.12 Å from them. A path by way of those is probably lower, so this needn't be Al's real barrier. In three zinc-blende alloys, an ion's barrier by such long hops was 1.7 to 2.3 times that by short ones, at a composition where it had most of the sites.", "The supercell has 64 atoms and repeats every 11.7 Å, with the crystal's lattice held. The vacancy is made by removing Al³⁺, against a uniform background charge, so no polaron goes with it. A real vacancy may take a lower charge than that. The lattice is r²SCAN+rVV10's, and HSE06's own could give another barrier. Nothing is added to HSE06 for the dispersion forces that the ground state's method has. PET-MAD was tried first, but didn't reach the saddle of a hop that might decide the barrier. The potential has no notion of charge, so its own energies may be those of another charge.", "The search tries no hop longer than 9.2 Å, and the 4.85 eV hop is nearly that long, so it may have missed a lower path.", "In the potential, and before any correction for the cell's size, the limiting hop has a resting place on the way, 0.54 eV below the saddle.", "For comparison, r²SCAN+rVV10 by the DFT code puts the limiting saddle 4.69 eV above the same form of the vacancy, with the same correction for the cell's size, where HSE06 has 4.85.", "On the vacancy and the saddle as r²SCAN+rVV10 had relaxed them, HSE06 found forces of 0.03 and 0.06 eV/Å (rms), so small that the gain from relaxing was only estimated.", "The potential's own barrier is rough, as any over 3 eV is, since a potential learns few cells that are so squeezed."]}, "run_times": {"this_property": ["HSE06 single point, 3 runs: from 16 s (16 atoms, 16 k-points) to 54 s (63 atoms, 1 k-point, charged cell) on 16 vCPUs (AMD EPYC), summing to 2.0 min.", "r²SCAN+rVV10 single point, 8 runs: from 7 s (16 atoms, 16 k-points) to 29 s (63 atoms, 1 k-point, charged cell) on 4 vCPUs (AMD EPYC), summing to 3.0 min.", "The learned potential PET-MAD, relaxations and nudged elastic bands for a vacancy's hops (63 atoms, minima and saddles relaxed again with 255 atoms): 8.7 min on 16 vCPUs (AMD EPYC).", "The learned potential PET-OMat, relaxations and nudged elastic bands for a vacancy's hops (63 atoms, at least 1 path, minima and saddles relaxed again with 255 atoms): 5.2 min on 16 vCPUs (AMD EPYC).", "The learned potential PET-OMat, finite-difference Hessian to precondition DFT's steps, 2 runs (63 atoms): 27 s each on 4 vCPUs (Intel Xeon).", "Together these used 4.5 vCPU-hours."]}}